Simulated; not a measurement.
{"formula": "Ir5Zn", "space_group": "P4/mmm", "property": "plasma frequency and Fermi velocity", "method": {"name": "r²SCAN", "program": "The DFT code and BoltzTraP2 26.3.1", "known_error": "In our tests on 28 metals, its plasma frequencies missed the measured ones by 13% in the median and were mostly too high, most of all in the magnets Fe and FeSn, at 1.7 and 2.6 times the measured."}, "notes": ["BoltzTraP2 interpolated the bands from 1467 irreducible k-points. The sums over the Fermi surface are at 300 K, without spin–orbit coupling. The plasma frequency is Drude's, unscreened. All electrons are taken to have one mean free path λ, which isn't calculated. Correlations that make electrons heavier are left out."], "structure": {"cell": {"a": 2.725, "c": 11.394}, "sites": [["Ir", "1a", 0, 0, 0], ["Ir", "2g", 0, 0, 0.3329], ["Ir", "2h", 0.5, 0.5, 0.1693], ["Zn", "1d", 0.5, 0.5, 0.5]], "relaxed_in": "r²SCAN", "starting_structure": "a calculated one from the Alexandria database"}, "values": {"plasma_frequency_eV": 7.1, "rms_fermi_velocity_1e5_m_per_s": 5.51, "resistivity_times_mean_free_path_1e-16_ohm_m2": 5.85, "lowest_plasma_frequency_eV": 5.39, "highest_plasma_frequency_eV": 7.82, "resistivity_times_mean_free_path_along_best_axis_1e-16_ohm_m2": 4.88, "resistivity_times_mean_free_path_along_worst_axis_1e-16_ohm_m2": 9.72}, "ground_state": {"method": "r²SCAN", "program": "dft", "energy_above_hull_meV_per_atom": 38, "magnetic_order": "none"}, "notes_on_the_results": {"notes": ["The plasma frequency is 7.82 eV in the ab plane and 5.39 along c, with a root mean square of 7.10. On their own k-mesh, these sums have 0.90 states per eV and atom at the Fermi level.", "The resistivity times λ is 4.88 × 10⁻¹⁶ Ω m² in the ab plane and 9.72 along c, with a harmonic mean of 5.85."]}, "run_times": {"this_property": ["r²SCAN single point with band energies, 5 runs (6 atoms, 512 k-points): from 13 s (bands at 98 k-points) to 24 s (bands at 320 k-points) on 4 vCPUs (AMD EPYC), summing to 1.7 min.", "r²SCAN single point with band energies, 3 runs (6 atoms, 512 k-points): from 7 s (bands at 588 k-points) to 10 s (bands at 733 k-points) on 16 vCPUs (AMD EPYC), summing to 24 s.", "BoltzTraP2, band interpolation and Boltzmann transport, 4 runs (6 atoms, 13 bands): from 13 s (98 irreducible k-points) to 24 s (1,467 irreducible k-points) on 4 vCPUs (Intel Xeon), summing to 68 s.", "Together these used 18 vCPU-minutes."]}}